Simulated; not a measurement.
{"formula": "CeCu2Si2", "space_group": "I4/mmm", "property": "the elastic constants, and the bulk, shear and Young's moduli", "method": {"name": "small strains, starting from the crystal as relaxed in r²SCAN", "program": "VASP 6.6.1", "run_in": "r²SCAN", "as_run": ["VASP strained the relaxed crystal, in r²SCAN."], "in_general": "The cell is strained slightly along each independent direction, its atoms are relaxed, and the elastic constants are read from the stresses, in the ground state's own method and magnetic order. The moduli are Hill's means for a dense polycrystal at 0 K. They say how a perfect crystal gives at first, and nothing of when it yields or breaks. Our DFT code, VASP or ABINIT gives the forces and stresses, and our own scripts fit the constants to them. Outside our DFT code they also relax the atoms, and they correct VASP's stress for its cutoff."}, "notes": ["VASP strained the relaxed crystal, in r²SCAN."], "values": {"bulk_modulus_in_GPa": null, "shear_modulus_in_GPa": null, "Young's_modulus_in_GPa": null}, "structure": {"cell": {"a": 4.066, "c": 9.924}, "sites": [["Ce", "2a", 0, 0, 0], ["Cu", "4d", 0, 0.5, 0.25], ["Si", "4e", 0, 0, 0.3788]], "relaxed_in": "r²SCAN", "starting_structure": "a measured one from the Crystallography Open Database"}, "notes_on_the_results": {"notes": ["Stiffness: no result. A strained cell's calculation didn't finish."]}, "run_times": {"this_calculation": ["The learned potential PET-OMat, finite-difference Hessian to precondition DFT's relaxation (10 atoms): 9 s on 4 vCPUs (Intel Xeon).", "VASP, r²SCAN relaxation in a fixed cell for the elastic constants, unfinished (10 atoms, 14×14×14 k-mesh, spin-polarised): 5.0 h on 32 vCPUs (Intel Xeon).", "Together these used 160 vCPU-hours."]}}